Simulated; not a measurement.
{"formula": "Al2AsS4", "space_group": "P4/nnc", "property": "spin–orbit splittings at the band edges", "method": {"name": "r²SCAN with spin–orbit coupling", "program": "dft", "known_error": "In our tests on 11 semiconductors with no atom heavier than tellurium, r²SCAN's split-off energies were typically 5% under the measured ones (in Carrier and Wei, arXiv:cond-mat/0403409), while its gaps are usually too narrow, and its spin splittings have had only one test against measurement (Sakano et al., arXiv:1205.3005)."}, "notes": ["The bands, and so the gap, were made self-consistent with spin–orbit coupling, with no atom moved.", "The crystal has an inversion, which with time reversal keeps every level twofold, so no band's spins are split.", "Coordinates of k are in the reciprocal axes of the conventional cell.", "The remaining notes are on the crystal's structure and ground state.", "The gap in r²SCAN is typically 20 to 30% too narrow, by our tests."], "structure": {"origin_choice": 2, "cell": {"a": 7.236, "c": 11.973}, "sites": [["Al", "4c", 0.25, 0.75, 0.75], ["Al", "4d", 0.25, 0.75, 0], ["As", "4e", 0.25, 0.25, 0.1377], ["S", "16k", 0.0756, 0.5923, 0.6261]], "relaxed_in": "r²SCAN", "starting_structure": "a guess, made by putting other elements into another crystal's structure, and relaxing or resizing it with learned potentials"}, "values": {"r²SCAN_gap_without_the_coupling_eV": 2.53, "r²SCAN_gap_with_the_coupling_eV": 2.47, "valence_top_at": "near k = (0.17, 0, 0)", "conduction_bottom_at": "near k = (0.17, 0.15, 0)", "valence_spin_splitting_meV": 0, "valence_spin_splitting_coefficient_α_eV_Å": 0, "conduction_spin_splitting_meV": 0, "conduction_spin_splitting_coefficient_α_eV_Å": 0}, "ground_state": {"method": "r²SCAN", "program": "dft", "energy_above_hull_meV_per_atom": 61, "magnetic_order": "none"}, "notes_on_the_results": {"notes": ["Without the coupling, neither edge is a threefold level that lies clear of the other bands, so no split-off energy is given."]}, "run_times": {"this_property": ["r²SCAN+SOC single point with band energies (28 atoms, 16 k-points, with a search for the band edges over many further k-points): 25 s on 16 vCPUs (AMD EPYC)."]}}